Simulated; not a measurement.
{"formula": "AgBS2", "space_group": "I-42d", "property": "elastic stiffness", "method": {"name": "r²SCAN, from the stresses under strains of about 1% with the atoms relaxed, at 0 K", "program": "dft", "known_error": "In our tests of r²SCAN on semiconductors and insulators without moments, the bulk modulus was typically 6% from the measured one (167 crystals), and the shear modulus 4%, mostly too high (57)."}, "notes": ["The constants are the independent ones, in Voigt's notation, with x along a and y in the plane of a and b.", "The first three moduli are a polycrystal's, as Hill's means of Reuss's and Voigt's bounds, and they give the sound speeds and the Debye temperature. The hydrostatic bulk modulus is a single crystal's, in the limit of zero pressure. The minimum conductivity is Cahill's estimate of what vibrations alone would carry in the same solid fully disordered, at high temperature, and isn't the crystal's.", "An elastically stable crystal can still have unstable vibrations.", "The remaining notes are on the crystal's structure and ground state.", "r²SCAN puts Cu's and Ag's filled d levels too high, so such a compound's gap is typically 0.6 to 1.1 eV too narrow, and can close."], "structure": {"cell": {"a": 5.499, "c": 8.539}, "sites": [["Ag", "4a", 0, 0, 0], ["B", "4b", 0, 0, 0.5], ["S", "8d", 0.3397, 0.25, 0.125]], "relaxed_in": "r²SCAN", "starting_structure": "a calculated one from the Alexandria database"}, "values": {"bulk_modulus_GPa": 98.6, "shear_modulus_GPa": 26.5, "young_modulus_GPa": 73.0, "poisson_ratio": 0.38, "elastically_stable": true, "elastic_constants_GPa": {"C11": 151, "C12": 80.4, "C13": 82.0, "C33": 109, "C44": 20.3, "C66": 43.8}, "density_g_per_cm3": 4.7, "hydrostatic_bulk_modulus_GPa": 97.1, "bulk_modulus_bounds_GPa": [97.1, 100], "shear_modulus_bounds_GPa": [25.0, 28.1], "universal_anisotropy_index": 0.64, "bulk_over_shear_modulus": 3.72, "young_moduli_along_x_y_z_GPa": [85.9, 85.9, 51.5], "linear_compressibilities_along_x_y_z_per_TPa": [2.31, 2.31, 5.68], "longitudinal_sound_speed_km_per_s": 5.34, "transverse_sound_speed_km_per_s": 2.38, "mean_sound_speed_km_per_s": 2.68, "debye_temperature_K": 316, "minimum_lattice_thermal_conductivity_W_per_m_K": 0.88}, "ground_state": {"method": "r²SCAN", "program": "dft", "energy_above_hull_meV_per_atom": 44, "magnetic_order": "none"}, "notes_on_the_results": {"notes": ["The remaining notes are on the crystal's structure and ground state.", "The crystal lies 44 meV per atom above another structure of this formula, one built by analogy with a form of NaBS₂, in space group R3c."]}, "run_times": {"this_property": ["r²SCAN relaxation in a fixed cell for the elastic constants, 4 runs (8 atoms, 144 k-points): from 4 s (1 step) to 30 s (5 steps) on 4 vCPUs, summing to 87 s.", "r²SCAN relaxation in a fixed cell for the elastic constants (8 atoms, 144 k-points, 5 steps): 3 s on one H100 GPU.", "Together these used 5.8 vCPU-minutes and 3 s of an H100."]}}